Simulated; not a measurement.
{"step": "Ir(Me-amd)(CO)2* + H* → Ir(CO)2* + HMe-amd*", "abbreviations": {"HMe-amd": "N,N'-dimethylacetamidine, C4H10N2", "Me-amd": "N,N'-dimethylacetamidinate, C4H9N2"}, "face": "IrAl(110)", "about": "Part of a network of reactions for the thermal atomic layer deposition of IrAl on itself. The slab was cut from the crystal at rev-vdW-DF2's lattice (a = 3.006 Å), and is 6.5 Å thick, with its lowest 50% of atoms held and Al and Ir outermost. In rev-vdW-DF2 it had the lowest surface energy, by only 1 to 3%, of 8 endings of 5 low-index faces that aren't polar, each in its smallest cell, at chemical potentials midway between those of the film's equilibria with its two neighbouring solids. In rev-vdW-DF2's tests of this slab with Cl, CO and an adatom, a finer k-mesh than the energies' moved an energy of adsorption by up to 0.04 eV (2.2%), a wider cell (where the site was the same) by 0.02 eV (1.0%), and more held layers by 0.08 eV (4.1%), where the percentages are of those energies' mean size.", "method": "Plane-wave PAW DFT in our DFT code. rev-vdW-DF2 made the structures and vibrations, from starts that learned potentials proposed, and r²SCAN+rVV10, optB88-vdW and RPBE are single points on those structures. optB88-vdW is close kin to rev-vdW-DF2, so their agreement shows little, and RPBE has no dispersion, so it binds large fragments too weakly. A star marks what is adsorbed. Each fragment is alone in its cell on a clean face, where a film that grows is crowded and rough. Energies are electronic, with no zero-point energy unless they say so. The slab is Al56Ir56, with its lowest 56 atoms held, in a cell of 1.79 nm² by 25 Å, with a dipole correction. Its k-mesh is 2×2 shifted for structures and 2×2 shifted for energies, which are extrapolated from a Gaussian smearing of 0.2 eV. Each energy had a search for lower electronic states. rev-vdW-DF2's also tested for a magnet, and the other methods have spin only where it found one. Wavenumbers are with the slab held still, so by the reduced mass the stretch of a bond to one of its atoms is too low, by up to about half where that atom is much the lighter. Reactants and products are each at their lowest found, and apart, from runs that aren't among those timed here. For a metal complex that any cycle doses, a whole silane, H2, O2, O3 and N2O, that is only among the forms in which it lands from the gas. Atoms count as bonded within 1.22 times the sum of their covalent radii plus 0.1 Å, and hollows of different stacking aren't told apart.", "search": "The learned potential PET-MAD began 64 scans, and refined the lowest. Another learned potential climbed from 32 copies of the lowest tops. DFT tried 2 of the lowest paths, and a lower one may exist. Moves between sites and conformers are taken to be faster than the step. One calculator jumped between all these structures, which is the likely cause of any warning on its trajectory's energy.", "known_errors": ["Against 15 barriers of small molecules on Ru, Rh, Ir and NiAl, derived from measurements (three are those of functionals that match molecular beams, one of them RPBE), the mean absolute error was 0.41 eV (46% of the mean size) in rev-vdW-DF2, 0.50 (55%) in r²SCAN+rVV10, 0.35 (39%) in optB88-vdW and 0.16 (18%) in RPBE. On average rev-vdW-DF2 put the 7 from the gas 0.56 eV (77%) too low, the 5 splittings on the surface 0.29 eV (31%) too low and the 3 recombinations 0.28 eV (22%) too high. In rev-vdW-DF2, 29 differences between them of over 0.2 eV (0.87 on average) were 58% off, and 86% had the right sign. So rev-vdW-DF2 missed our pass mark (0.2 eV and 25%, with differences under 50% off and 85% right in sign). RPBE met it. Trends between faces are barely tested. No measured case had a halogen, a precursor or a large ligand, or was on Mo or a silicide.", "In all 26 whole reactions that were checked against tabulated enthalpies (of metal halides, carbonyls and RuO₄), all four methods put the way from the gaseous precursor to the film too far uphill, by a mean 1.6 to 1.9 eV a molecule (47% to 57% of the mean size). Their spread doesn't show this error, and how it's shared among the steps is unknown.", "A random 162 steps were searched again on PET-MAD alone, about three times as hard and from another seed. In rev-vdW-DF2 its top was over 0.1 eV lower (about 14% of a typical barrier) in 24, and that much higher in 11. Only 10 of the lower ones were converged saddles that lead to the products, and those were at most 0.5 eV lower.", "As a test of the program alone, VASP made r²SCAN+rVV10 single points on the same structures for 1099 steps of smaller fragments without spin. Its barriers differed from our DFT code's by a mean 0.004 eV (0.6% of their mean size), and by at most 0.03."], "outcome": "The top is a saddle that was converged on DFT's forces, with a negative curvature along its mode. DFT relaxations from its two sides gave the structures before and after it. Those could stop at 0.05 eV/Å, so either may be a shelf and no true minimum. It's the highest point of a path of several stages, not all of which DFT followed.", "top_above_the_reactants_eV": {"rev-vdW-DF2": 1.05, "r²SCAN+rVV10": 1.11, "optB88-vdW": 1.08, "RPBE": 0.96, "range": "0.15 eV, 14% of their mean size (0.06 eV without RPBE)"}, "reaction_energy_eV": {"rev-vdW-DF2": 0.1, "r²SCAN+rVV10": 0.19, "optB88-vdW": 0.06, "RPBE": 0.03, "range": "0.16 eV, of values near zero (0.13 eV without RPBE)", "signs": "too near zero to tell"}, "rates": {"about": "By transition-state theory, at kT/h over the highest in free energy of the top and the two sides, with no tunnelling, diffusion or count of equivalent paths. Where two fragments meet, a constant is per site, and is to be multiplied by both coverages. The adsorbate's atoms vibrate harmonically on a rigid slab, with imaginary modes and those under 50 cm⁻¹ raised to that, which understates the entropy of what is loosely bound.", "°C": [200, 300, 400], "forward": {"rev-vdW-DF2_zero_point_change_to_the_top_eV": -0.07, "rev-vdW-DF2_prefactor_over_the_top_at_300_°C_per_s": "4.5e+12", "log10_rate_constant_per_s": {"rev-vdW-DF2": [2.2, 4.1, 5.4], "r²SCAN+rVV10": [1.6, 3.5, 4.9], "optB88-vdW": [1.9, 3.8, 5.1], "RPBE": [3.2, 4.9, 6.1], "range": [1.6, 1.4, 1.2], "range_without_RPBE": [0.6, 0.6, 0.5]}}, "backward": {"rev-vdW-DF2_zero_point_change_to_the_top_eV": -0.19, "rev-vdW-DF2_prefactor_over_the_top_at_300_°C_per_s": "1.5e+13", "log10_rate_constant_per_s": {"rev-vdW-DF2": [5.0, 6.5, 7.6], "r²SCAN+rVV10": [5.3, 6.7, 7.7], "optB88-vdW": [4.3, 5.9, 7.0], "RPBE": [5.3, 6.7, 7.8], "range": [1.0, 0.8, 0.8], "range_without_RPBE": [1.0, 0.8, 0.7]}}}, "in_rev-vdW-DF2": {"apart": {"Ir(Me-amd)(CO)2*": "Ir to 1 Al and 2 Ir; N to 1 Ir; N to 1 Al; C to 1 Ir", "H*": "H to 1 Ir", "Ir(CO)2*": "Ir to 2 Al and 2 Ir", "HMe-amd*": "N to 1 Al and 1 Ir; C to 1 Ir; N to 1 Al"}, "along_the_path": {"before": {"eV_against_the_top_on_the_structures_mesh": -0.18, "parting_Ir1–N12_Å": 2.09, "forming_N6–H21_Å": 2.35, "bonded": "Ir to 2 Al and 2 Ir; N to 1 Ir; C to 1 Ir; H to 1 Ir"}, "top": {"eV_against_the_top_on_the_structures_mesh": 0.0, "parting_Ir1–N12_Å": 2.09, "forming_N6–H21_Å": 1.52, "bonded": "Ir to 2 Al and 2 Ir; N to 1 Ir; C to 1 Ir; H to 1 Ir"}, "after": {"eV_against_the_top_on_the_structures_mesh": -0.71, "parting_Ir1–N12_Å": 2.08, "forming_N6–H21_Å": 1.03, "bonded": "Ir to 2 Al and 2 Ir; C to 1 Ir"}}, "at_the_top": {"bonds_to_the_slab_Å": {"Ir1–Al(s)": [2.42, 2.68], "Ir1–Ir(s)": [2.81, 2.82], "N12–Ir(s)": [2.34], "C19–Ir(s)": [1.99], "H21–Ir(s)": [1.73]}, "own_bonds_Å": {"C2–N6": 1.46, "N6–C7": 1.3, "C7–C8": 1.5, "Ir1–N12": 2.09, "C7–N12": 1.41, "N12–C13": 1.48, "Ir1–C17": 1.88, "C17–O18": 1.16, "Ir1–C19": 2.1, "C19–O20": 1.19}, "bader_charge_e": -0.74, "bader_charges_e": {"Ir1": -0.19, "C2": 0.34, "N6": -1.08, "C7": 0.96, "C8": 0.0, "N12": -0.97, "C13": 0.29, "C17": 0.98, "O18": -1.1, "C19": 0.79, "O20": -1.11}, "work_function_eV": {"clean": 5.18, "with_it": 4.67}, "d_band_centre_of_the_bonded_atoms_when_clean_eV": -1.7, "largest_move_of_a_slab_atom_Å": 0.23, "wavenumbers_cm-1": "515i 46 49 63 75 87 93 102 130 139 150 170 176 187 226 238 262 282 324 369 397 413 442 443 467 485 529 540 588 596 762 784 924 993 1000 1042 1073 1084 1107 1109 1137 1246 1348 1380 1392 1407 1413 1427 1433 1444 1455 1587 1784 2000 2910 2913 2931 2977 2979 2989 3014 3015 3058", "structure_Å": "Ir1 0.00 0.00 1.80; C2 -0.88 -4.20 3.52; H3 -1.96 -4.25 3.32; H4 -0.43 -5.14 3.14; H5 -0.73 -4.15 4.61; N6 -0.36 -3.01 2.87; C7 0.90 -2.71 2.92; C8 1.95 -3.59 3.55; H9 2.33 -3.16 4.49; H10 2.81 -3.71 2.87; H11 1.55 -4.58 3.76; N12 1.34 -1.53 2.28; C13 2.57 -0.97 2.90; H14 3.43 -1.65 2.80; H15 2.83 -0.03 2.39; H16 2.39 -0.76 3.97; C17 -1.21 -0.26 3.21; O18 -2.00 -0.44 4.03; C19 -0.68 1.99 1.91; O20 -0.70 2.73 2.83; H21 -0.95 -3.00 1.48; Al(s) -1.23 -0.88 -0.09; Al(s) 1.55 1.05 -0.12; Ir(s) -1.03 1.87 -0.05; Ir(s) 1.39 -1.58 -0.06; Ir(s) -1.06 -3.42 -0.19"}}, "notes": ["Whatever has over nine atoms other than H is in a wider cell than the rest. Each energy is taken against its own cell's clean slab."], "run_times": ["a search for a fragment's poses with the learned potential PET-MAD (132 atoms): 4,025 s on 16 vCPUs (Intel Xeon).", "a search for a step's saddles with the learned potential PET-MAD (133 atoms): 7,257 s on 16 vCPUs (Intel Xeon).", "rev-vdW-DF2 search for a saddle and its ends in our DFT code, with the learned potential PET-MAD choosing the steps, 2 runs (133 atoms): 891 to 3,230 s each on 16 vCPUs (AMD EPYC, Intel Xeon).", "rev-vdW-DF2 relaxation of a slab in our DFT code (112 atoms): 81 s on 16 vCPUs (AMD EPYC).", "rev-vdW-DF2 single point on a slab in our DFT code, with a search for lower electronic states, 3 runs (112 to 133 atoms): 57 to 543 s each on 16 vCPUs (AMD EPYC).", "r²SCAN+rVV10 single point on a slab in our DFT code, with a search for lower electronic states, 2 runs (112 to 133 atoms): 245 to 255 s each on 16 vCPUs (AMD EPYC).", "optB88-vdW single point on a slab in our DFT code, with a search for lower electronic states, 2 runs (112 to 133 atoms): 58 to 75 s each on 16 vCPUs (AMD EPYC).", "RPBE single point on a slab in our DFT code, with a search for lower electronic states, 2 runs (112 to 133 atoms): 40 to 50 s each on 16 vCPUs (AMD EPYC).", "searches for saddles and their ends with a learned potential, and not DFT (133 atoms): 28 s on one shared H100.", "rev-vdW-DF2 force constants of an adsorbate by finite differences in our DFT code, 4 runs (133 atoms): 885 to 2,567 s each on 16 vCPUs (AMD EPYC, Intel Xeon)."]}